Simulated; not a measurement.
{"formula": "Cr(SO4)2Cl", "space_group": "C2/m", "property": "magnetic ground state among collinear orders", "method": {"name": "r²SCAN+U+rVV10 (U = 1 eV on Cr)", "program": "dft", "known_error": "On oxides and halides with a U in our tests, it told rightly whether a magnet has a net moment or is an antiferromagnet in 158 of 184, missed measured ordered moments by 0.3 μB on average, and gave an order to 10 of 11 that really have none. Its competing phases and elements may have used any of our builds. Put on one zero, their energies agreed within 0.13 meV per atom in nine of ten, but about one magnetic run in fifty ended in another state."}, "notes": ["The moments are spins alone, and a site's is that within a sphere whose radius is about 0.4 of its atom's shortest bond.", "A label such as O2 counts that element's sites, in the structure's order.", "Moments that are too large can reverse the polarisation's sign, as they do in iron."], "caution": "Some of these results are doubtful; see the notes after them.", "structure": {"cell": {"a": 8.001, "b": 5.068, "c": 9.342, "beta": 121.91}, "sites": [["Cr", "2a", 0, 0, 0], ["S", "4i", 0.4729, 0, 0.1906], ["Cl", "2c", 0, 0, 0.5], ["O", "4i", 0.2657, 0, 0.0456], ["O", "4i", 0.4964, 0, 0.3536], ["O", "8j", 0.0725, 0.2646, 0.1708]], "relaxed_in": "r²SCAN+U+rVV10 (U = 1 eV on Cr)", "starting_structure": "a calculated one from the Alexandria database"}, "values": {"magnetic_order": "ferrimagnetic", "kind_of_order_is_decided_in_this_method": false, "net_moment_μB_per_formula_unit": 0.66, "magnetisation_T": 0.048, "site_moments_μB": {"Cr": [2.11, -2.11], "Cl": [0.98, -0.98], "O2": [0.11, 0.05, -0.05], "O3": [0.04, -0.04]}, "spin_polarisation_at_fermi_level_percent": -28, "list_of_orders_from_another_structure_or_filling": [{"order": "parallel spins", "energy_meV_per_magnetic_atom": 0}, {"order": "spins opposed in all of the Cr–Cr pairs at 4.74 Å and all at 8.37 Å", "energy_meV_per_magnetic_atom": 3.3}, {"order": "the ground state's order (spins opposed in none of the Cr–Cr pairs at 4.74 Å and half at 8.37 Å)", "energy_meV_per_magnetic_atom": 211}, {"order": "spins opposed in all of the Cr–Cr pairs at 4.74 Å and none at 8.37 Å", "energy_meV_per_magnetic_atom": 407}]}, "ground_state": {"method": "r²SCAN+U+rVV10", "program": "dft", "energy_above_hull_meV_per_atom": 144}, "notes_on_the_results": {"notes": ["By their coarse meshes of k-points, the list's energies can be several meV off.", "The runs in the list of orders had another structure, spin state or filling of the orbitals than the ground state, so their energies don't measure the coupling of its spins.", "The polarisation is averaged over about 0.1 eV, and is negative since it favours the minority spin.", "The crystal's relaxation moved far from the starting structure.", "The magnetic order is undecided, since the lowest states are too close to rank with confidence. One of them has a net moment of 3.6 μB per formula unit, and the values are for another. Spins are parallel out to 8.00 Å, and opposed in half of the Cr–Cr pairs at 8.38 Å and in half at 8.50 Å.", "This is the lowest state found from 11 collinear starts. The list's distances and energies, per Cr, are from rougher runs with fewer k-points, on the structure relaxed from parallel spins. With the two compared states relaxed and with the full k-points, this state lies 3.7 meV per Cr below parallel spins. The list leaves out further states, from +407 up.", "In its magnetic order, a distortion shifts atoms by up to 0.02 Å, which is averaged out in the structure that is given.", "The electrons with a U may settle in several states, and this is the lowest that a search found in this cell.", "The ground state's Fermi level lies about 0.3 eV below a gap of about 0.6 eV, with 4 holes between them for every 48 atoms.", "The crystal comes out as a metal with its U, which suits insulators: a U favours moments, and an order of charges or orbitals that would open a gap can be missed."]}}